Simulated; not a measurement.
{"film": "amorphous In–Zn oxide (In:Zn = 1:5)", "defect": "one added H", "method": "Plane-wave PAW DFT in VASP 6.6.1, with the potentials In_d, Ga_d_GW, Zn, O and H, at 450 eV, in a periodic amorphous cell of about 72 metal atoms, made self-consistent at the one k-point (¼, ¼, ¼). Each run begins with a rough one in PBEsol, which in a charged cell gives a BRMIX warning, as it starts from neutral atoms. Every run is a single point at a structure that r²SCAN relaxed in our DFT code, in a cell that a learned potential had quenched. A defect's structure is a minimum from a search about one site. It needn't be the lowest there, nor its charge the stable one. The cell has one defect for about 100 O, and a uniform background cancels any charge. Its O are matched to the perfect film's by the least movement, which also names any vacant site, and a distance from the defect is from the nearest of that site and its H. r²SCAN and LAK are meta-GGAs, and HSE06 is a screened hybrid. A shift is a core electron's binding energy, as XPS sees it, less its element's mean in the perfect cell. An initial-state shift has no hole, and is that of the depth of r²SCAN's 1s level, for the metals too. A shift with the hole comes from the cost in total energy of taking an electron from one atom's O 1s, In 3d, Ga 2p or Zn 2p shell and out of the cell, while the valence electrons relax, without spin, and the atoms and the other core electrons are held. That cost less the 1s level's depth is set against its mean over eight O, or two atoms of that metal, drawn at random from the perfect cell, and the difference is added to the initial-state shift. A defect's cell is aligned with the perfect one on the levels of the half of the atoms that lie furthest from the defect. The atoms described are any hydroxyl's O, the nearest metal to any H on metal and, where electrons are trapped, the nearby metal or pair of metals whose spheres gain most s electrons in r²SCAN. Beside an H, those must also match the metals that hold the electrons in our DFT code. If that leaves no O or no metal, the most changed one is added, which is that within 4 Å whose 1s level the defect moves most, up or down. In, Ga and Zn count as bonded to O within 2.65, 2.35 and 2.5 Å, and to H within 2.45, 2.2 and 2.25, and H to O within 1.3.", "film's_making": "The film is modelled by 6 cubic, periodic and stoichiometric cells of 150 atoms, with no surface and no hydrogen of their own. A learned potential cooled each from a melt, at 30 K/ps from 1,900 to 700 K, at no pressure. Most compositions were cooled more slowly, but those like this one then tend to crystallise. 2 more of this film's cells were dropped for beginning to crystallise. r²SCAN relaxed the cells to zero pressure, though a cube keeps a shear stress of about 1 GPa, and aged them: it put a vacancy (neutral, and +2) or a proton at each O, or a hydride beside each metal atom, relaxed, undid that and relaxed again, and kept any form that was over 0.04 eV lower with no O–O or metal–metal bond. A wider search can still find lower ones. A sputtered or ALD film isn't made so, and its structure may differ.", "known_errors": "An initial-state shift can have the wrong sign beside a defect: in our first 450 or so defects, r²SCAN's hole added 0.4 to 1.0 eV at a hydroxyl, and took 0.3 to 1.0 eV from a metal with trapped electrons, 0.2 ± 0.1 from a hydride's metal and 0.1 ± 0.2 from an O beside a vacancy. Beside a charged defect that was alone, with no free carriers, the shifts would be roughly 0.2 eV higher for each positive charge and lower for each negative one, which can be 100% of them, and that isn't added. The few drawn atoms leave the zero of the shifts with a hole unsure by about 0.04 eV, or 8% of a shift of 0.5 eV. In five defects' cells, a cutoff of 600 eV or four k-points moved r²SCAN's shifts by at most 0.01 eV, or 2% of their mean size. Between gases, such shifts were within about 5% of those of PySCF with all electrons, though each metal had only two or three gases. No larger cell was tried, and no second code has repeated a film.", "lab_check": "Against hydroxyls' measured O 1s shifts in eight crystalline hydroxides and oxyhydroxides, r²SCAN's were 14% (0.16 eV) off on average, mostly too small, which passes our bar of 25%. LAK's and HSE06's were 12% off. In amorphous InGaZnO₄, ZnGa₂O₄ and ZnAl₂O₄, seven separations of O 1s from a metal's line, less the same in that metal's own oxide, were 92% (0.23 eV) off in r²SCAN, which misses that bar, though the sources themselves scatter by 0.1 to 0.3 eV. The shifts of metal–metal bonds in GaSe and InSe had the right sign and were 33% too small, but are too few for a test. No shift at a vacancy or a hydride was checked.", "series": "XPS shifts: added H atoms in amorphous In–Zn oxide (In:Zn = 1:5)", "cell": {"name": "cell 2, site 101, from a later search", "atoms_with_no_defect": "In12 Zn60 O78", "side_Å": 12.24, "film's_density_g/cm³": 5.92}, "charge": "−1", "hydrogen_is": "H on metal", "atoms_within_4_Å_of_the_defect_or_described_below,_by_their_numbers_in_this_cell,_xyz_in_Å": "H 150: 0.00 0.00 0.00; Zn 48: -1.55 -0.35 -0.48; Zn 59: -0.45 1.21 1.08; O 108: -1.26 -2.16 0.51; O 126: 1.41 1.73 1.32; Zn 46: 0.69 -2.42 0.68; In 10: 2.35 1.09 -0.44; O 75: 1.38 0.63 -2.16; O 81: -1.47 2.41 -0.02; O 134: -1.29 -1.11 -2.27; O 91: 1.39 -2.45 -1.13; O 142: -1.41 0.55 2.65; In 1: 0.83 -1.28 -2.87; O 72: -3.32 -0.11 0.28; O 133: 1.31 -1.90 2.48; Zn 55: 0.24 -0.51 3.46; O 131: 3.55 -0.58 -0.05; Zn 17: -1.86 -2.79 -1.32; Zn 53: -0.29 3.53 -0.94; Zn 51: 0.53 1.91 -3.35; Zn 37: 3.21 -1.35 1.75; In 7: -1.94 -2.48 2.44", "about_this_form": ["This form came from a search for H on metal, which usually isn't the lowest at this charge: in r²SCAN a hydroxyl beside a metal–metal bond is often lower."], "atoms": [{"line": "O 1s of atom 72", "is": "the most changed O within 4 Å", "neighbours_(and_how_many_O_each_metal_has)": "Zn at 1.94 Å (3 O), Zn at 2.01 Å (4 O), Zn at 2.01 Å (5 O), Zn at 2.04 Å (4 O)", "from_the_defect_Å": 3.33, "in_the_perfect_film": "Zn at 1.97 Å (4 O), Zn at 1.97 Å (4 O), Zn at 2.01 Å (5 O), Zn at 2.02 Å (4 O)", "moved_from_there_Å": 0.12, "initial-state_shift_in_r²SCAN_eV": 0.26, "of_which_the_change_from_the_perfect_film_eV": 0.46, "shift_with_the_hole_eV": {"r²SCAN": 0.3, "LAK": 0.31, "HSE06": 0.29}}, {"line": "Zn 2p of atom 48", "is": "the nearest metal to an H on metal", "neighbours": "O at 1.94, 1.97 and 2.09 Å; H at 1.66 Å; nearest metal Zn at 2.46 Å", "from_the_defect_Å": 1.66, "in_the_perfect_film": "O at 1.91, 1.98, 2.02 and 2.07 Å; nearest metal Zn at 2.66 Å", "moved_from_there_Å": 0.17, "initial-state_shift_in_r²SCAN_eV": 0.83, "of_which_the_change_from_the_perfect_film_eV": 0.77, "shift_with_the_hole_eV": {"r²SCAN": 0.51, "LAK": 0.46, "HSE06": 0.51}}], "other_atoms_within_4_Å": {"columns": "the atom (and its neighbours), its distance from the defect in Å, its initial-state shift in r²SCAN, and the change in that from the perfect film, in eV", "rows": ["Zn 59 (3 O and 1 H, was 4 O) 1.68 0.58 0.53", "O 108 (InZn3) 2.56 0.12 -0.28", "O 126 (InZn3) 2.59 0.35 0.36", "Zn 46 (4 O) 2.61 0.12 0.08", "In 10 (4 O, was 5 O) 2.63 0.24 0.17", "O 75 (In2Zn) 2.64 -0.45 0.12", "O 81 (Zn4) 2.82 -0.37 -0.18", "O 134 (In2Zn2) 2.84 0.27 0.14", "O 91 (InZn3) 3.03 -0.26 0.09", "O 142 (Zn4) 3.06 0.57 0.33", "In 1 (6 O) 3.25 -0.64 0.12", "O 133 (InZn3) 3.39 0.55 0.19", "Zn 55 (4 O, was 5 O) 3.50 0.50 0.42", "O 131 (InZn3) 3.60 0.36 0.34", "Zn 17 (4 O) 3.60 0.26 0.05", "Zn 53 (4 O) 3.67 -0.23 0.06", "Zn 51 (4 O, was 5 O) 3.90 -0.42 0.08", "Zn 37 (4 O) 3.90 0.38 0.23", "In 7 (5 O) 3.99 0.21 -0.18"]}, "initial-state_shifts_in_r²SCAN_of_the_cell's_78_O": {"mean_change_from_the_perfect_film_of_the_10_within_4_Å_eV": 0.16, "greatest_eV": {"here": 0.59, "at_the_same_sites_in_the_perfect_film": 0.79}, "number_over_+0.8_eV": {"here": 0, "at_the_same_sites_in_the_perfect_film": 0}}, "rough_addition_to_the_shifts_beside_the_defect_if_it_were_alone,_with_no_background_or_free_carriers,_as_a_point_charge_in_the_film's_calculated_static_permittivity_eV": -0.23, "mean_seconds_for_one_hole_on_16_vCPUs,_with_the_last_two_starting_from_r²SCAN's_orbitals": {"the start in PBEsol": 132, "r²SCAN": 209, "LAK": 222, "HSE06": 1614}, "run_times": ["r²SCAN ground state, with core levels and field gradients, in VASP, 2 runs (150 to 151 atoms): 379 to 463 s each on 16 vCPUs (Intel Xeon).", "single points with a core hole in r²SCAN, then LAK, then HSE06, in VASP, 2 runs (151 atoms): 2,169 to 2,188 s each on 16 vCPUs (AMD EPYC, Intel Xeon).", "LAK ground state, with core levels and field gradients, in VASP (151 atoms): 415 s on 16 vCPUs (Intel Xeon).", "HSE06 ground state, with core levels and field gradients, in VASP (151 atoms): 4,200 s on 16 vCPUs (AMD EPYC)."]}